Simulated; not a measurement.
{"formula": "C10H13BrN2O4", "space_group": "P2_1", "property": "spin–orbit splittings at the band edges", "method": {"name": "r²SCAN with spin–orbit coupling", "program": "dft", "known_error": "In our tests on 11 semiconductors with no atom heavier than tellurium, r²SCAN's split-off energies were typically 5% under the measured ones (in Carrier and Wei, arXiv:cond-mat/0403409), while its gaps are usually too narrow, and its spin splittings have had only one test against measurement (Sakano et al., arXiv:1205.3005)."}, "notes": ["The bands, and so the gap, were made self-consistent with spin–orbit coupling, with no atom moved.", "Coordinates of k are in the reciprocal axes of the conventional cell.", "The remaining notes are on the crystal's structure and ground state.", "In a crystal of molecules, the gap in r²SCAN+rVV10 was typically 35 to 45% narrower than by G₀W₀ in our tests."], "caution": "Some of these results are doubtful; see the notes after them.", "values": {"r²SCAN_gap_without_the_coupling_eV": 2.24, "r²SCAN_gap_with_the_coupling_eV": 2.16, "valence_top_at": "near k = (0, 0.04, 0)", "conduction_bottom_at": "near k = (0, 0.04, 0)", "valence_spin_splitting_meV": 9, "valence_spin_splitting_coefficient_α_eV_Å": 0.14, "conduction_spin_splitting_meV": 0, "conduction_spin_splitting_coefficient_α_eV_Å": "under 0.05"}, "structure": {"cell": {"a": 4.772, "b": 8.355, "c": 15.14, "beta": 97.56}, "sites": [["C", "2a", 0.0147, 0, 0.2912], ["C", "2a", 0.0127, 0.5936, 0.5592], ["C", "2a", 0.0668, 0.5911, 0.8688], ["C", "2a", 0.1024, 0.1038, 0.3617], ["C", "2a", 0.0988, 0.7678, 0.8495], ["C", "2a", 0.1379, 0.0115, 0.2054], ["C", "2a", 0.1916, 0.3847, 0.6992], ["C", "2a", 0.2182, 0.4784, 0.5519], ["C", "2a", 0.3107, 0.3733, 0.6209], ["C", "2a", 0.3231, 0.9514, 0.7644], ["H", "2a", 0.052, 0.172, 0.4965], ["H", "2a", 0.1211, 0.5928, 0.0065], ["H", "2a", 0.1304, 0.9621, 0.0373], ["H", "2a", 0.1829, 0.8914, 0.1821], ["H", "2a", 0.1204, 0.994, 0.7311], ["H", "2a", 0.1961, 0.1576, 0.0358], ["H", "2a", 0.2643, 0.1924, 0.3547], ["H", "2a", 0.2601, 0.3046, 0.7543], ["H", "2a", 0.271, 0.5308, 0.8747], ["H", "2a", 0.3364, 0.0785, 0.2147], ["H", "2a", 0.3981, 0.0274, 0.821], ["H", "2a", 0.4713, 0.285, 0.6125], ["H", "2a", 0.4769, 0.9446, 0.7177], ["O", "2a", 0.0456, 0.3716, 0.1238], ["O", "2a", 0.2471, 0.5556, 0.407], ["O", "2a", 0.2918, 0.7889, 0.7951], ["O", "2a", 0.4744, 0.8668, 0.5363], ["N", "2a", 0.0418, 0.0735, 0.0446], ["N", "2a", 0.3385, 0.4664, 0.4687], ["Br", "2a", 0.4974, 0.7677, 0.0533]], "relaxed_in": "r²SCAN+rVV10", "starting_structure": "a measured one from the Crystallography Open Database"}, "ground_state": {"method": "r²SCAN+rVV10", "program": "dft", "energy_above_hull_meV_per_atom": 299, "magnetic_order": "none"}, "notes_on_the_results": {"notes": ["Without the coupling, the valence edge at Γ has three levels within 257 meV. With it, the second pair of levels there lies 189 meV lower than the first, and the third 320 meV lower. The closest fit to one threefold level has a split-off energy of 156 meV. That doesn't count as a value, since without the coupling another level lies only 108 meV beyond them, and may be among those pairs.", "Without the coupling, the conduction edge isn't a threefold level that lies clear of the other bands, so it gets no split-off energy.", "Spins at the valence edge: the band's two branches lie 8.8 meV apart. The edge lies 0.031 Å⁻¹ from Γ, where time reversal makes them meet, and 2.3 meV higher than the band there. Near Γ they part by 2αk, with a linear coefficient α of 0.14 eV Å along [0 1 0], 0.06 along [1 0 0], and next to nothing at right angles to both. The spins turn the opposite way to k as k goes round the point, in Dresselhaus's pattern. Their component along any one axis makes up at most 82% of their squared length, with each direction of k weighted by its splitting squared. Rashba's pattern makes up 7% of the spins' squared length, with the same weights.", "Spins at the conduction edge: the band's two branches lie within 1 meV of each other. Near Γ they have no splitting that is linear in k, or one with a coefficient under 0.05 eV Å.", "The remaining notes are on the crystal's structure and ground state.", "Its volume ends 7% smaller than in the measured structure from which it began. The calculation leaves out thermal and zero-point expansion."]}, "run_times": {"this_property": ["r²SCAN single point, 2 runs (60 atoms): 7 s (16 k-points) and 18 s (72 k-points) on 16 vCPUs (AMD EPYC).", "r²SCAN single point with band energies, 2 runs (60 atoms, 16 k-points): 9 s (bands at 5 k-points) and 35 s (bands at 52 k-points) on 16 vCPUs.", "r²SCAN+SOC single point with band energies (60 atoms, 16 k-points, with a search for the band edges over many further k-points): 3.6 min on 16 vCPUs (Intel Xeon).", "Together these used 77 vCPU-minutes."]}}